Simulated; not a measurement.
{"formula": "YOF", "space_group": "Pnma", "property": "surface energy and band edges", "of": {"face": "(1 0 1)", "termination": "Y, with F at 0.13 Å beneath it as cut"}, "method": {"name": "r²SCAN on a slab, with HSE06 for the band edges that are marked so", "program": "dft", "known_error": "In our tests on ten faces, ionisation energies were on average 0.4 eV off in HSE06 and 0.8 in r²SCAN, and up to 1.1 and 1.7 too low (MgO), and seven faces' affinities 0.3 and 0.4 eV off on average, and up to 0.9 and 1.2; the surface energy is untested."}, "notes": ["Those differ slightly, which adds to the error of any difference between the runs, and can by itself fail a check.", "The band edges are the crystal's own, and leave out the face's states in the gap.", "The cut breaks 9.3 Y–O (2.23 Å) and 4.6 Y–F (2.34 Å) bonds per nm², for the two new faces together.", "The slab is bare and stoichiometric. A learned potential (PET-OMat) chose its cut and starting positions, from which r²SCAN relaxed it, with its middle held. A reconstruction may have been missed.", "The remaining notes are on the crystal's structure and ground state.", "The gap in r²SCAN is typically 20 to 30% too narrow, by our tests."], "caution": "Some of these results are doubtful; see the notes after them.", "structure": {"cell": {"a": 10.961, "b": 3.697, "c": 4.064}, "sites": [["Y", "4c", 0.1014, 0.25, 0.2467], ["O", "4c", 0.0165, 0.25, 0.7449], ["F", "4c", 0.2736, 0.25, 0.5884]], "relaxed_in": "r²SCAN", "starting_structure": "a calculated one from the Alexandria database", "slab": {"atoms": 60, "thickness_A": 19.1, "surface_cell": {"a": 3.7, "b": 11.69, "gamma": 90.0}}}, "values": {"surface_energy_J_per_m2": 1.01, "ionisation_energy_eV": 6.04, "electron_affinity_eV": 0.42, "ionisation_energy_hse06_eV": 6.73, "electron_affinity_hse06_eV": 0.08, "gap_at_face_eV": 4.81, "filled_surface_states_above_valence_top_eV": 0.13, "empty_surface_states_below_conduction_bottom_eV": 0.69, "tensile_surface_stress_averaged_over_directions_N_per_m": 1.1, "outer_atoms_move_out_from_slab_middle_A": {"Y": -0.28}}, "ground_state": {"method": "r²SCAN", "program": "dft", "energy_above_hull_meV_per_atom": 19, "magnetic_order": "none"}, "notes_on_the_results": {"notes": ["Relaxing forms new Y–F bonds of 2.42 Å in place of severed ones.", "The lowest of the face's empty states lies only 1.10 eV under the vacuum level, and so may reach well outside the face.", "Another cut of this face gives 0.98 J/m².", "The remaining notes are on the crystal's structure and ground state.", "The crystal lies 19 meV per atom above another structure of this formula, a measured one (COD 2106385) in space group R-3m."]}, "run_times": {"this_property": ["The learned potential PET-OMat, first guess at the structure, which DFT may not use (12 atoms): 12 s on 4 vCPUs (Intel Xeon).", "The learned potential PET-OMat, screening and relaxations of candidate slabs, 3 runs (at most 128 atoms): from 83 s (1 face) to 3.7 min (14 faces) on 16 vCPUs, summing to 6.8 min.", "r²SCAN relaxation in a fixed cell (12 atoms, 20 k-points, cell with vacuum, 4 steps): 16 s on 4 vCPUs (AMD EPYC).", "r²SCAN relaxation in a fixed cell, 6 runs (cell with vacuum): from 15 s (24 atoms, 20 k-points, 6 steps) to 25 s (60 atoms, 10 k-points, 7 steps) on 16 vCPUs (AMD EPYC), summing to 2.0 min.", "r²SCAN single point, 8 runs: from 7 s (12 atoms, 90 k-points) to 35 s (24 atoms, 30 k-points, cell with vacuum) on 4 vCPUs (AMD EPYC), summing to 2.2 min.", "r²SCAN single point, 5 runs (12 k-points, cell with vacuum): from 11 s (36 atoms) to 24 s (60 atoms) on 16 vCPUs (AMD EPYC), summing to 94 s.", "r²SCAN single point with band energies, 3 runs (cell with vacuum): from 26 s (24 atoms, 30 k-points, bands at 39 k-points) to 44 s (60 atoms, 12 k-points, bands at 21 k-points) on 16 vCPUs (AMD EPYC), summing to 1.7 min.", "r²SCAN single point with band energies, 2 runs (12 atoms, bands at 1 k-point): 7 s (36 k-points) and 8 s (50 k-points) on 4 vCPUs (AMD EPYC).", "HSE06 single point (12 atoms, 36 k-points): 9 s on 16 vCPUs (AMD EPYC).", "HSE06 single point, 3 runs (cell with vacuum): from 27 s (12 atoms, 12 k-points) to 14 min (36 atoms, 8 k-points) on 16 vCPUs (AMD EPYC), summing to 27 min.", "Together these used 11 vCPU-hours.", "These runs were for 4 cuts of its faces together."]}}